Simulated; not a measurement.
{"formula": "FeCo2Pd6", "space_group": "C2/m", "property": "orbital make-up of the electronic states", "method": {"name": "r²SCAN, with Löwdin's projections of the states", "program": "our DFT code", "known_error": "In our tests on 61 crystals, our DFT code and VASP agreed within 0.05 eV on a centre and 1 point on a share nine times in ten, but another choice of orbitals often changes a share by 10 to 60% of itself, and typically moves a centre by 0.1 eV, or by 0.3 for an early metal's d and 0.7 for a metal's p."}, "notes": ["Our DFT code projects the states on free atoms' orbitals, made orthogonal by Löwdin's method, and our own script averages over energy, so counts and shares are approximate.", "A shell's centre is the mean energy of the middle 80% of its filled states, over all its element's atoms, and its marks are the means around their 10% and 90% points. Its count includes its share of the bonds, so a formally empty shell has one too.", "Energies are from the Fermi level, and states are counted down to −12 eV. A shell may have gaps between its marks, so its centre is a mean and needn't be a level. Weight in a distant band can pull a mark far out, and the centre too.", "Densities of states are of both spins, and are converged to about 5%, except beside narrow peaks and in dips. Those at the Fermi level are averaged over about 0.1 eV, so beside a steep edge they take in its tail.", "The rest of the states lies in shells that aren't named, such as most elements' outer s, or in no orbital, as between the atoms. Most metals' empty p shells aren't projected on, so their neighbours' counts and shares take in part of that weight.", "The remaining notes are on the crystal's structure and ground state.", "r²SCAN puts the magnetic metals Cr, Fe and Co too low in energy beside many of their compounds, so one that has been made can seem unstable, most of all where that element is among its competing phases.", "r²SCAN can give a metal moments that are too large, or that the real one lacks, and can choose the wrong order."], "structure": {"cell": {"a": 8.718, "b": 3.936, "c": 7.961, "beta": 113.2}, "sites": [["Fe", "2a", 0, 0, 0], ["Co", "4i", 0.3073, 0, 0.1047], ["Pd", "4i", 0.018, 0, 0.6866], ["Pd", "4i", 0.3285, 0, 0.4398], ["Pd", "4i", 0.3557, 0, 0.803]], "relaxed_in": "r²SCAN", "starting_structure": "a calculated one from the Alexandria database"}, "values": {"filled_shells": {"Fe 3d": {"electrons_per_atom": 6.4, "centre_eV": -3.79, "lower_mark_eV": -5.6, "upper_mark_eV": -1.3}, "Co 3d": {"electrons_per_atom": 7.6, "centre_eV": -2.92, "lower_mark_eV": -5.0, "upper_mark_eV": -0.9}, "Pd 4d": {"electrons_per_atom": 9.3, "centre_eV": -2.9, "lower_mark_eV": -5.0, "upper_mark_eV": -0.9}}, "states_at_the_fermi_level_per_eV_per_atom": 0.63, "mean_states_per_eV_per_atom_in_ranges_from_the_fermi_level": {"−1.5 to 0 eV": 1.28, "−0.3 to 0 eV": 0.68, "0 to 0.3 eV": 0.65, "0 to 1.5 eV": 0.78}, "shares_at_the_fermi_level_percent": {"Pd 4d": 47, "Co 3d": 28, "Fe 3d": 8, "the rest": 18}, "states_at_the_fermi_level_per_eV_per_atom_of_its_element": {"Fe 3d": 0.44, "Co 3d": 0.79, "Pd 4d": 0.44}}, "ground_state": {"method": "r²SCAN", "program": "our DFT code", "energy_above_hull_meV_per_atom": 40, "magnetic_order": "ferromagnetic"}, "notes_on_the_results": {"notes": ["Within 1.5 eV of the Fermi level the density of states, per eV and atom and averaged over about 0.1 eV, is highest (1.77) at −1.15 eV. Within 1.5 eV of the Fermi level it is lowest (0.47) at the upper end of that range."]}, "run_times": {"this_property": ["Our DFT code, r²SCAN single point with density of states (9 atoms, 10×10×10 k-mesh, 19×19×19 k-mesh for the density of states, spin-polarised): 4.9 min on 16 vCPUs (AMD EPYC)."]}}